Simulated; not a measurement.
{"formula": "Co2TiSi", "space_group": "Fm-3m", "property": "relaxed structure and ground state", "method": {"name": "PBE", "program": "dft", "in_general": "The crystal is relaxed with density functional theory in a plane-wave PAW code, using PBE, a GGA functional, with spin. DFT starts from a learned potential's guess (PET-MAD or PET-OMat) where that lies near the starting structure, and from the starting structure too where the guess goes far. A few collinear magnetic orders are tried wherever a moment survives, and the relaxation keeps the starting symmetry unless such an order lowers it. All this is at 0 K, for perfectly ordered crystals, without zero-point energy, spin–orbit coupling, a Hubbard U or long-range dispersion forces."}, "values": {"volume_Å3_per_atom": 11.88, "density_g_per_cm3": 6.77, "formation_energy_eV_per_atom": -0.668, "band_gap_eV": 0.0, "magnetic_order": "ferromagnetic", "net_spin_moment_μB_per_formula_unit": 2.0, "largest_atomic_spin_moment_μB": 1.02}, "structure": {"cell": {"a": 5.75}, "sites": [["Co", "8c", 0.25, 0.25, 0.25], ["Ti", "4a", 0, 0, 0], ["Si", "4b", 0.5, 0.5, 0.5]], "relaxed_in": "PBE", "starting_structure": "a calculated one from the Materials Project", "before_relaxation": {"space_group": "Fm-3m", "cell": {"a": 5.716}, "sites": [["Co", "8c", 0.25, 0.25, 0.25], ["Ti", "4a", 0, 0, 0], ["Si", "4b", 0.5, 0.5, 0.5]]}}, "notes_on_the_results": {"notes": ["Relaxed Co₂TiSi: space group Fm-3m, 4 atoms in the primitive cell, 11.88 Å³ per atom, 6.77 g/cm³", "Neighbours: Co has 4 Ti at 2.49 Å, 4 Si at 2.49 Å and 6 Co at 2.88 Å. Ti has 8 Co at 2.49 Å and 6 Si at 2.88 Å. Si has 8 Co at 2.49 Å and 6 Ti at 2.88 Å.", "Formation energy: −0.668 eV per atom, from ferromagnetic hcp Co (space group P6_3/mmc), hcp Ti (space group P6_3/mmc) and Si (space group Fd-3m).", "Magnetism: ferromagnetic, with a net moment of 2.00 μB per formula unit (μ₀M = 0.490 T). The moments within atomic spheres, whose radii are about 0.4 of each atom's shortest bond and so grow with it, are Co 1.02 μB.", "This is the lowest state found from eight collinear starts. On the structure relaxed from parallel spins, rougher runs with fewer k-points give the states these energies in meV per Co, by the share of Co–Co pairs that are opposed: parallel, 0; 1/6 at 2.88 Å, +42; half at 2.88 Å (0.7 μB on Co), +64; 1/3 at 2.88 Å (0.8 μB on Co), +76. With each relaxed and with the full k-points, the best other state of short period lies 61 meV per Co higher. An order that turns over less often, as with two layers up and two down, or unevenly, as with one spin in four, lies closer to parallel spins, at +38 meV per Co with the full k-points, but isn't counted as the best other state. The list leaves out further states, from +86 up.", "Band gap (PBE): none, so it is a metal. Its electrons could fill whole bands, but these overlap the next by at least 0.81 eV. The density of states at the Fermi level, averaged over about 0.1 eV, is 0.25 per eV per atom. Its spin polarisation is 99%, in favour of the majority spin. It is a half-metal: the minority spin has a gap of 0.79 eV, with the Fermi level 0.61 eV above the gap's lower edge."]}, "run_times": {"this_calculation": ["PBE single point, 10 runs: from 3 s (4 atoms, 6×6×6 k-mesh, spin-polarised) to 34 s (16 atoms, 432 k-points, spin-polarised) on 4 vCPUs, summing to 1.8 min.", "PBE relaxation, 3 runs (spin-polarised): from 8 s (4 atoms, 9×9×9 k-mesh, 5 steps) to 23 s (8 atoms, 392 k-points, 6 steps) on 4 vCPUs, summing to 52 s.", "PBE relaxation (16 atoms, 196 k-points, spin-polarised, 5 steps): 9 s on 16 vCPUs (AMD EPYC).", "PBE single point, 3 runs (spin-polarised, light settings): from 10 s (8 atoms, 432 k-points) to 21 s (4 atoms, 9×9×9 k-mesh) on 4 vCPUs (Intel Xeon), summing to 42 s.", "PBE single point with band energies, 2 runs (4 atoms, 16×16×16 k-mesh, spin-polarised): 6 s (bands at 5 k-points) and 7 s (bands at 145 k-points) on 4 vCPUs (Intel Xeon).", "Together these used 17 vCPU-minutes."]}}